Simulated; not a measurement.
{"formula": "Tl5S2Br", "space_group": "I4/mcm", "property": "Bader charges", "method": {"name": "r²SCAN+rVV10, with Bader's analysis of the density", "program": "our DFT code", "known_error": "In our tests on over 100 crystals, our DFT code's and VASP's mean charges of an element differed by 0.01 e in the median, and by about 0.3 e at most, in perchlorates, where our DFT code's match a calculation with all the electrons."}, "notes": ["A Bader charge is not an oxidation state: in a salt it's usually smaller, and in an alloy it also counts how the atoms share the space.", "Our own script averages the atoms' charges, and gives any maximum of the density on a bond between two like atoms of a non-metal or metalloid to those atoms.", "The values leave out spin–orbit coupling.", "The remaining notes are on the crystal's structure and ground state.", "The ground state's two gaps alone don't show whether spin–orbit coupling has inverted the bands.", "Without spin–orbit coupling, a narrow gap in r²SCAN+rVV10 of a compound of Sb, Te, Hg or Tl can be too wide as well as too narrow.", "With spin–orbit coupling a gap in r²SCAN+rVV10 is usually too narrow, unless the bands are inverted, so it needn't be nearer the real one than the gap without."], "structure": {"cell": {"a": 8.399, "c": 12.998}, "sites": [["Tl", "4c", 0, 0, 0], ["Tl", "16l", 0.1469, 0.6469, 0.1412], ["S", "8h", 0.3403, 0.8403, 0], ["Br", "4a", 0, 0, 0.25]], "relaxed_in": "r²SCAN+rVV10", "starting_structure": "a calculated one, made by putting other elements into a structure from the Materials Project or the Crystallography Open Database and relaxing it with the learned potential PET-OMat"}, "values": {"mean_charges_e": {"Tl": 0.53, "S": -0.99, "Br": -0.67}, "mean_basin_volumes_Å3": {"Tl": 28.4, "S": 27.2, "Br": 32.7}}, "ground_state": {"method": "r²SCAN+rVV10", "program": "our DFT code", "energy_above_hull_meV_per_atom": 13, "magnetic_order": "none"}, "run_times": {"this_property": ["Our DFT code, r²SCAN+rVV10 single point with Bader charges (16 atoms, 5×5×5 k-mesh): 78 s on 4 vCPUs (Intel Xeon)."]}}